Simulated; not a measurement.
{"formula": "TlCaGaO4", "space_group": "Cmcm", "property": "Bader charges", "method": {"name": "r²SCAN, with Bader's analysis of the density", "program": "our DFT code", "known_error": "In our tests on over 100 crystals, our DFT code's and VASP's mean charges of an element differed by 0.01 e in the median, and by about 0.3 e at most, in perchlorates, where our DFT code's match a calculation with all the electrons."}, "notes": ["Sites are numbered by element in the order of the structure's list, and are given only where an element's atoms differ by 0.05 e or more.", "A Bader charge is not an oxidation state: in a salt it's usually smaller, and in an alloy it also counts how the atoms share the space.", "Our own script averages the atoms' charges, and gives any maximum of the density on a bond between two like atoms of a non-metal or metalloid to those atoms.", "The values leave out spin–orbit coupling.", "The remaining notes are on the crystal's structure and ground state.", "The gap in r²SCAN is typically 20 to 30% too narrow, by our tests."], "values": {"mean_charges_e": {"Tl": 1.49, "Ca": 1.61, "Ga": 1.89, "O": -1.25}, "charges_of_unlike_sites_e": {"O1": -1.19, "O2": -1.31}, "mean_basin_volumes_Å3": {"Tl": 18.7, "Ca": 11.6, "Ga": 8.9, "O": 14.9}}, "structure": {"cell": {"a": 6.083, "b": 9.683, "c": 6.717}, "sites": [["Tl", "4c", 0, 0.3331, 0.25], ["Ca", "4a", 0, 0, 0], ["Ga", "4c", 0, 0.6423, 0.25], ["O", "8f", 0, 0.2403, 0.5343], ["O", "8g", 0.2314, 0.5164, 0.25]], "relaxed_in": "r²SCAN", "starting_structure": "a calculated one from the Alexandria database"}, "ground_state": {"method": "r²SCAN", "program": "our DFT code", "energy_above_hull_meV_per_atom": 42, "magnetic_order": "none"}, "run_times": {"this_property": ["Our DFT code, r²SCAN single point with Bader charges (14 atoms, 192 k-points): 26 s on 4 vCPUs (Intel Xeon)."]}}